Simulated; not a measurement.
{"formula": "CsMn(CO3)2", "space_group": "P-1", "property": "magnetocrystalline anisotropy and orbital moments", "method": {"name": "r²SCAN with spin–orbit coupling, in the projected form, by second variation", "program": "dft", "known_error": "Our tests hardly cover such a crystal, and so don't give its error. r²SCAN has no unique form for spins that can tilt. On 60 random magnets with small cells, in the DFT code but with older PAW data and coarser k-meshes, the spin–orbit part in its multicollinear form, which we trust less, differed from the projected form's by a median of 21%, and had the other sign for 6. In the projected form, second variation came within 10% of self-consistent runs for 56 of the 58 of those that had both."}, "notes": ["None of the insulators with first-row d³ or high-spin d⁵ ions that we set against measurement had a measured anisotropy over 0.3 meV per magnetic atom. Where the calculated one was larger, PBE and r²SCAN have differed by as much as a factor of two or three.", "The anisotropy is for 0 K, and includes the dipolar energy. We haven't tested the orbital moments against measurements.", "An element's sites are numbered as they come in the structure.", "The remaining notes are on the crystal's structure and ground state.", "In our tests on oxides, the gap in r²SCAN with a U missed measured ones by 0.5 eV on average, and was about as often too wide as too narrow.", "r²SCAN+U can choose the wrong magnetic order, or give one to a crystal that really has none."], "caution": "Some of these results are doubtful; see the notes after them.", "structure": {"cell": {"a": 4.717, "b": 4.93, "c": 7.355, "alpha": 92.45, "beta": 106.38, "gamma": 118.21}, "sites": [["Cs", "1a", 0, 0, 0], ["Mn", "1g", 0, 0.5, 0.5], ["C", "2i", 0.4414, 0.2382, 0.6627], ["O", "2i", 0.201, 0.2956, 0.6679], ["O", "2i", 0.2767, 0.5287, 0.3429], ["O", "2i", 0.407, 0.9728, 0.6816]], "relaxed_in": "r²SCAN+U (U = 1.7 eV on Mn)", "starting_structure": "a guess, made by putting other elements into another crystal's structure, and relaxing or resizing it with learned potentials"}, "values": {"anisotropy_constant_MJ_per_m3": 0.74, "anisotropy_energy_meV_per_magnetic_atom": 0.65, "easy_axis": "[0.79 1 0.42]", "direction_is_clear_of_the_known_error": null, "orbital_moments_μB": {"spins along [0.79 1 0.42]": {"Mn": -0.023}, "spins along [1 0.12 −0.32]": {"Mn": -0.003}}}, "ground_state": {"method": "r²SCAN+U", "program": "dft", "energy_above_hull_meV_per_atom": 0, "magnetic_order": "antiferromagnetic"}, "notes_on_the_results": {"notes": ["In the calculated order, spins are parallel out to 4.72 Å, and opposed in all of the Mn–Mn pairs at 4.93 Å and in all at 4.96 Å. The real crystal's pattern can be another.", "These values may be far off, even in sign, since it is an insulator whose Mn has 4 of one spin's d orbitals, and none of the other's, over 80% full.", "Spin–orbit coupling is added to the collinear state by second variation. In r²SCAN the spin moments within atomic spheres are Mn ±3.35, O3 ±0.03 μB. This calculation leaves out the U, so its moments and gap differ from the ground state's. Without spin–orbit coupling, and on a rough k-mesh, the gap is about 1.3 eV.", "The easiest direction comes out as [0.79 1 0.42]. Spins along [1 0.12 −0.32] cost 0.65 meV per magnetic atom more, and along [−0.79 1 −0.97], the hardest, 0.67. The barrier between the first two is K = 0.74 MJ/m³.", "In meV per magnetic atom, the energy along [1 0.12 −0.32] less that along [0.79 1 0.42] is made of +0.67 from spin–orbit coupling in second variation and −0.02 from the dipolar fields between the atoms (without a sample's shape). Half the change in each element's spin–orbit energy is Cs +0.00, Mn +0.69, C +0.00, O −0.02. That splits what two elements cause together equally between them, and would add up to the first part if second order were exact.", "Orbital moments are means over a site's atoms, projected on orthogonalised (Löwdin) atomic orbitals, in second variation, and positive where parallel to the atom's spin.", "The dipolar part is summed over the spin density of the run without spin–orbit coupling. It leaves out each atom's field on itself, taking an atom to be all the points that lie nearest to it. With touching spheres as the atoms, it would be +0.00 meV per magnetic atom, in place of −0.02.", "In its projected form, r²SCAN sees the spin density only along the direction that is being tested, so a tilt of the spins away from that direction has no exchange field.", "The finest k-mesh has 360 points, with a smearing of 0.05 eV. The directions are compared by their free energies at that smearing. The PAW data and the cutoff, of 594 eV, are the defaults of the DFT code."]}, "run_times": {"this_property": ["r²SCAN single point (20 atoms, 45 k-points, spin-polarised): 23 s on 4 vCPUs (Intel Xeon).", "NumPy and SciPy, dipolar sum over the spin density: 9 s on 4 vCPUs (Intel Xeon).", "r²SCAN single point with force-theorem magnetic anisotropy, continued from the converged state (20 atoms, 45 k-points, 360-point k-mesh for the non-self-consistent bands, spin-polarised): 4.2 min on 4 vCPUs (Intel Xeon).", "Together these used 19 vCPU-minutes."]}}